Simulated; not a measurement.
{"material": "CuAu(101) on C(111) (diamond structure)", "family": "metal films on covalent crystals", "design": {"metal": "CuAu(101)", "substrate": "diamond(111)"}, "interface": "CuAu(101) on C(111) (diamond structure)", "metal_structure": "L1₀", "model": "A clean film on a clean face, at 0 K. It is strained to a common cell with at least six of its atoms to a layer, and never to a smaller one or a multiple of that, even where the two lattices match, so it usually meets the face at many different sites. The work of adhesion is the work to part them, or twice the metal's surface energy if that is less. The contact angle follows from it by the Young–Dupré equation.", "method": "r²SCAN+rVV10 with PAW at 450 eV, in the DFT code. The learned potential PET-MAD searched for the face's reconstruction and the film's placing, and DFT relaxed the lowest that it found, with the ceramic's lower half held and the film's outer layers rigid. There is no dipole correction. The ceramic's surface energy is for a slab 32 Å thick, with four times the layers of the one under the film and all its atoms free, by r²SCAN+rVV10, with its own PAW datasets and a smooth cutoff centred on 450 eV, with a dipole correction and 0.05 eV of smearing. A slab half as thick gives the same within 1%. Each material's crystal, the ceramic's surface energy, the metal's and an insulator's band edges were calculated once beforehand, and aren't among this design's timed runs. The crystals and edges are from the DFT code, and a surface energy whose method isn't given above is from the DFT code.", "check_against_measurements": {"summary": "This method failed its check. The work of adhesion was compared with published wetting, mostly read at second hand. Nearly all is of liquid drops, whose works were divided by 0.78, the median ratio of the liquids' measured tensions to the calculated surface energies. On 27 pairs, changes were 0.65 J/m² off, where 0.45 was allowed and predicting none gives 0.61, and the values were 0.7 J/m² too high on average, perhaps because the measured faces were oxidised. Changes of metal on one crystal were 0.44 off, against 0.70, and changes of crystal 0.92, against 0.36. The angle was not scored, and the height and the barrier are unchecked. Only six of the listed crystals were compared, and no film of Sb, Bi or a compound.", "properties": {}}, "warnings": ["The film is perfectly ordered, and none of its elements is let gather at a face. Its contact angle is only formal."], "caution": "Some of these results are doubtful; see the notes after them.", "work_of_adhesion_J_per_m2": 1.2, "work_to_part_J_per_m2": 1.2, "work_to_part_before_sides_relax_J_per_m2": 1.49, "work_to_part_by_PET_MAD_J_per_m2": 0.59, "given_back_as_sides_relax_J_per_m2": {"film": 0.17, "ceramic": 0.11}, "contact_angle_degrees": 98, "metal_surface_energy_J_per_m2": 1.41, "ceramic_surface_energy_mean_of_both_faces_J_per_m2": 4.15, "first_layer_above_highest_ceramic_atom_angstrom": 2.21, "first_layer_to_nearest_ceramic_atom": {"Au–C": {"least_angstrom": 3.03, "mean_angstrom": 3.06, "film_atoms": 5, "film_atoms_near_the_least": 5, "near_means_within_angstrom": 0.35}, "Cu–C": {"least_angstrom": 2.07, "mean_angstrom": 2.09, "film_atoms": 5, "film_atoms_near_the_least": 5, "near_means_within_angstrom": 0.35}}, "in_the_top_angstrom_of_a_cell_of_the_bare_face": "4 C", "area_angstrom2": 65.8, "film_principal_strains": [0.0611, -0.0394], "angle_as_laid_between_film_shortest_in_plane_bond_and_face_shortest_repeat_degrees": 55.3, "k_mesh": [6, 2, 1], "electron_barrier_with_HSE06_edges_eV": 3.75, "ceramic_HSE06_gap_on_its_mesh_eV": 5.34, "barrier_range_over_the_middle_atoms_eV": 0.24, "barrier_definition": "The bulk's HSE06 conduction edge, lined up on the electrostatic potential at the slab's middle atoms, less the slab's r²SCAN+rVV10 Fermi level. The range is the span of those atoms' line-ups. That span is between single sites of a thin, relaxed slab, and isn't the mean's error. In 173 test designs the innermost atoms alone moved the mean by at most about 0.25 eV.", "bulk_HSE06_and_r2SCAN_edges_seconds_on_16_CPUs": 7, "crystals": ["CuAu is indexed in P4/mmm, with a = 2.845 Å, c = 3.533 Å, as DFT relaxed it. It started from the Crystallography Open Database's entry 9004223, which PET-MAD relaxed first."], "structure_relaxed_by_PET_MAD": {"cell_angstrom": [[3.774, -2.179, 0.0], [7.548, 13.073, 0.0], [0.0, 0.0, 27.031]], "elements": ["C", "C", "C", "C", "C", "C", "C", "C", "C", "C", "C", "C", "C", "C", "C", "C", "C", "C", "C", "C", "C", "C", "C", "C", "C", "C", "C", "C", "C", "C", "C", "C", "C", "C", "C", "C", "C", "C", "C", "C", "C", "C", "C", "C", "C", "C", "C", "C", "C", "C", "C", "C", "C", "C", "C", "C", "C", "C", "C", "C", "C", "C", "C", "C", "C", "C", "C", "C", "C", "C", "C", "C", "C", "C", "C", "C", "C", "C", "C", "C", "C", "C", "C", "C", "C", "C", "C", "C", "C", "C", "C", "C", "C", "C", "C", "C", "Cu", "Cu", "Cu", "Cu", "Cu", "Au", "Au", "Au", "Au", "Au", "Cu", "Cu", "Cu", "Cu", "Cu", "Au", "Au", "Au", "Au", "Au", "Cu", "Cu", "Cu", "Cu", "Cu", "Au", "Au", "Au", "Au", "Au", "Cu", "Cu", "Cu", "Cu", "Cu", "Au", "Au", "Au", "Au", "Au"], "positions_angstrom": [[3.088, 1.123, 5.502], [4.346, 3.302, 5.502], [5.604, 5.48, 5.502], [6.862, 7.659, 5.502], [8.12, 9.838, 5.502], [1.83, -1.056, 5.502], [1.926, 3.247, 6.195], [3.184, 5.425, 6.195], [4.442, 7.604, 6.195], [5.7, 9.783, 6.195], [6.958, 11.962, 6.195], [0.668, 1.068, 6.195], [1.863, 0.378, 5.5], [3.121, 2.557, 5.5], [4.379, 4.736, 5.5], [5.637, 6.915, 5.5], [6.895, 9.094, 5.5], [8.153, 11.272, 5.5], [4.274, 0.439, 6.2], [5.532, 2.618, 6.2], [6.79, 4.796, 6.2], [8.048, 6.975, 6.2], [9.306, 9.154, 6.2], [3.016, -1.74, 6.2], [1.195, 0.762, 7.734], [2.453, 2.941, 7.734], [3.711, 5.12, 7.734], [4.969, 7.299, 7.734], [6.227, 9.478, 7.734], [7.485, 11.657, 7.734], [3.811, 0.705, 7.754], [5.069, 2.884, 7.754], [6.327, 5.063, 7.754], [7.585, 7.242, 7.754], [8.843, 9.421, 7.754], [2.553, -1.474, 7.754], [0.0, 0.0, 8.259], [1.258, 2.179, 8.259], [2.516, 4.358, 8.259], [3.774, 6.537, 8.259], [5.032, 8.715, 8.259], [6.29, 10.894, 8.259], [2.516, 0.0, 8.259], [3.774, 2.179, 8.259], [5.032, 4.358, 8.259], [6.29, 6.537, 8.259], [7.548, 8.715, 8.259], [8.806, 10.894, 8.259], [-0.004, 0.002, 9.91], [1.256, 2.18, 9.912], [2.515, 4.358, 9.911], [3.772, 6.538, 9.912], [5.028, 8.718, 9.91], [6.285, 10.897, 9.907], [2.509, 0.004, 9.743], [3.768, 2.183, 9.742], [5.026, 4.362, 9.743], [6.282, 6.541, 9.743], [7.539, 8.72, 9.742], [8.798, 10.9, 9.742], [2.569, 1.422, 10.315], [3.828, 3.6, 10.314], [5.085, 5.78, 10.316], [6.34, 7.96, 10.314], [7.598, 10.139, 10.309], [1.309, -0.755, 10.314], [4.986, 1.48, 10.337], [6.244, 3.659, 10.338], [7.499, 5.839, 10.341], [8.755, 8.019, 10.337], [10.013, 10.198, 10.338], [3.725, -0.698, 10.341], [1.902, 1.806, 12.632], [3.154, 3.99, 12.628], [4.422, 6.166, 12.636], [5.693, 8.344, 12.625], [6.95, 10.513, 12.598], [0.652, -0.386, 12.63], [4.492, 1.764, 11.858], [5.751, 3.943, 11.859], [7.016, 6.118, 11.857], [8.278, 8.294, 11.85], [9.535, 10.473, 11.85], [3.241, -0.418, 11.858], [0.637, 1.091, 12.628], [1.887, 3.272, 12.596], [3.141, 5.444, 12.602], [4.408, 7.619, 12.628], [5.679, 9.797, 12.616], [6.934, 11.974, 12.618], [3.07, 1.132, 11.847], [4.326, 3.313, 11.845], [5.588, 5.491, 11.848], [6.852, 7.666, 11.851], [8.113, 9.842, 11.849], [1.818, -1.05, 11.852], [11.2, 9.878, 14.641], [12.682, 12.469, 14.642], [14.214, 15.091, 14.67], [15.716, 17.709, 14.639], [17.215, 20.294, 14.646], [13.823, 10.081, 15.117], [15.331, 12.693, 15.114], [16.847, 15.312, 15.115], [18.352, 17.918, 15.116], [19.87, 20.533, 15.113], [13.058, 8.777, 17.23], [14.568, 11.393, 17.231], [16.076, 14.007, 17.228], [17.587, 16.621, 17.232], [19.097, 19.235, 17.228], [11.918, 11.181, 17.036], [13.425, 13.794, 17.035], [14.937, 16.411, 17.037], [16.446, 19.022, 17.036], [17.959, 21.637, 17.027], [10.921, 10.013, 19.315], [12.43, 12.627, 19.315], [13.94, 15.242, 19.315], [15.449, 17.857, 19.315], [16.959, 20.471, 19.315], [13.562, 10.231, 19.315], [15.072, 12.845, 19.315], [16.581, 15.46, 19.315], [18.091, 18.075, 19.315], [19.6, 20.689, 19.315], [12.405, 9.156, 21.531], [13.915, 11.77, 21.531], [15.424, 14.385, 21.531], [16.934, 16.999, 21.531], [18.444, 19.614, 21.531], [11.273, 11.552, 21.531], [12.783, 14.167, 21.531], [14.292, 16.782, 21.531], [15.802, 19.396, 21.531], [17.311, 22.011, 21.531]]}, "structure_relaxed_by_DFT": {"cell_angstrom": [[3.774, -2.179, 0.0], [7.548, 13.073, 0.0], [0.0, 0.0, 27.031]], "elements": ["C", "C", "C", "C", "C", "C", "C", "C", "C", "C", "C", "C", "C", "C", "C", "C", "C", "C", "C", "C", "C", "C", "C", "C", "C", "C", "C", "C", "C", "C", "C", "C", "C", "C", "C", "C", "C", "C", "C", "C", "C", "C", "C", "C", "C", "C", "C", "C", "C", "C", "C", "C", "C", "C", "C", "C", "C", "C", "C", "C", "C", "C", "C", "C", "C", "C", "C", "C", "C", "C", "C", "C", "C", "C", "C", "C", "C", "C", "C", "C", "C", "C", "C", "C", "C", "C", "C", "C", "C", "C", "C", "C", "C", "C", "C", "C", "Cu", "Cu", "Cu", "Cu", "Cu", "Au", "Au", "Au", "Au", "Au", "Cu", "Cu", "Cu", "Cu", "Cu", "Au", "Au", "Au", "Au", "Au", "Cu", "Cu", "Cu", "Cu", "Cu", "Au", "Au", "Au", "Au", "Au", "Cu", "Cu", "Cu", "Cu", "Cu", "Au", "Au", "Au", "Au", "Au"], "positions_angstrom": [[3.088, 1.123, 5.502], [4.346, 3.302, 5.502], [5.604, 5.48, 5.502], [6.862, 7.659, 5.502], [8.12, 9.838, 5.502], [1.83, -1.056, 5.502], [1.926, 3.247, 6.195], [3.184, 5.425, 6.195], [4.442, 7.604, 6.195], [5.7, 9.783, 6.195], [6.958, 11.962, 6.195], [0.668, 1.068, 6.195], [1.863, 0.378, 5.5], [3.121, 2.557, 5.5], [4.379, 4.736, 5.5], [5.637, 6.915, 5.5], [6.895, 9.094, 5.5], [8.153, 11.272, 5.5], [4.274, 0.439, 6.2], [5.532, 2.618, 6.2], [6.79, 4.796, 6.2], [8.048, 6.975, 6.2], [9.306, 9.154, 6.2], [3.016, -1.74, 6.2], [1.195, 0.762, 7.734], [2.453, 2.941, 7.734], [3.711, 5.12, 7.734], [4.969, 7.299, 7.734], [6.227, 9.478, 7.734], [7.485, 11.657, 7.734], [3.811, 0.705, 7.754], [5.069, 2.884, 7.754], [6.327, 5.063, 7.754], [7.585, 7.242, 7.754], [8.843, 9.421, 7.754], [2.553, -1.474, 7.754], [0.0, 0.0, 8.259], [1.258, 2.179, 8.259], [2.516, 4.358, 8.259], [3.774, 6.537, 8.259], [5.032, 8.715, 8.259], [6.29, 10.894, 8.259], [2.516, 0.0, 8.259], [3.774, 2.179, 8.259], [5.032, 4.358, 8.259], [6.29, 6.537, 8.259], [7.548, 8.715, 8.259], [8.806, 10.894, 8.259], [-0.001, 0.001, 9.907], [1.257, 2.18, 9.907], [2.516, 4.359, 9.905], [3.774, 6.538, 9.907], [5.031, 8.716, 9.906], [6.289, 10.896, 9.905], [2.51, 0.004, 9.739], [3.768, 2.183, 9.737], [5.026, 4.362, 9.738], [6.284, 6.54, 9.739], [7.542, 8.719, 9.738], [8.8, 10.899, 9.738], [2.572, 1.421, 10.316], [3.831, 3.599, 10.314], [5.088, 5.778, 10.316], [6.345, 7.957, 10.316], [7.605, 10.136, 10.312], [1.314, -0.757, 10.316], [4.983, 1.482, 10.338], [6.241, 3.661, 10.338], [7.499, 5.839, 10.342], [8.756, 8.018, 10.339], [10.015, 10.198, 10.34], [3.725, -0.698, 10.342], [1.912, 1.801, 12.621], [3.167, 3.982, 12.608], [4.431, 6.161, 12.624], [5.696, 8.343, 12.618], [6.949, 10.513, 12.593], [0.655, -0.388, 12.623], [4.509, 1.756, 11.846], [5.766, 3.934, 11.846], [7.027, 6.111, 11.85], [8.286, 8.29, 11.844], [9.544, 10.469, 11.845], [3.254, -0.424, 11.851], [0.646, 1.088, 12.631], [1.902, 3.266, 12.605], [3.154, 5.434, 12.61], [4.415, 7.613, 12.63], [5.682, 9.794, 12.61], [6.938, 11.972, 12.613], [3.078, 1.128, 11.841], [4.336, 3.308, 11.836], [5.594, 5.486, 11.842], [6.855, 7.665, 11.843], [8.115, 9.841, 11.838], [1.822, -1.052, 11.843], [11.215, 9.863, 14.634], [12.698, 12.453, 14.636], [14.216, 15.085, 14.646], [15.73, 17.702, 14.635], [17.235, 20.289, 14.636], [13.842, 10.067, 15.052], [15.343, 12.682, 15.044], [16.857, 15.303, 15.047], [18.371, 17.909, 15.052], [19.887, 20.523, 15.044], [13.1, 8.751, 17.146], [14.62, 11.365, 17.147], [16.132, 13.975, 17.144], [17.636, 16.593, 17.148], [19.14, 19.214, 17.145], [11.953, 11.159, 16.975], [13.466, 13.77, 16.964], [14.978, 16.388, 16.967], [16.481, 19.004, 16.973], [17.989, 21.619, 16.961], [10.897, 10.027, 19.212], [12.407, 12.641, 19.212], [13.916, 15.256, 19.212], [15.426, 17.87, 19.212], [16.935, 20.485, 19.212], [13.539, 10.245, 19.212], [15.048, 12.859, 19.212], [16.558, 15.474, 19.212], [18.068, 18.088, 19.212], [19.577, 20.703, 19.212], [12.382, 9.169, 21.428], [13.892, 11.784, 21.428], [15.401, 14.399, 21.428], [16.911, 17.013, 21.428], [18.42, 19.628, 21.428], [11.25, 11.566, 21.428], [12.759, 14.181, 21.428], [14.269, 16.795, 21.428], [15.778, 19.41, 21.428], [17.288, 22.025, 21.428]]}, "notes_on_the_results": {"warnings": ["The film lies on a thinner slab than the surface energy is for, and wasn't tried on a thicker one."]}, "run_times": ["search of a film's placings with PET-MAD (136 atoms): 73 s on 16 vCPUs (Intel Xeon).", "r²SCAN+rVV10 relaxation of a slab, 5 runs (40 to 136 atoms): 56 to 180 s each on 16 vCPUs (AMD EPYC, Intel Xeon).", "r²SCAN+rVV10 levels of a slab (136 atoms): 88 s on 16 vCPUs (Intel Xeon)."]}